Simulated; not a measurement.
{"formula": "Na3Cd2AsO6", "space_group": "C2/m", "property": "point defect", "of": {"defect": "Si on As's site"}, "method": {"name": "HSE06 supercell at one k-point, with the atoms held where r²SCAN left them after a search in PBEsol, and corrected for its size", "program": "VASP 6.6.1, with our DFT code for the band gap and the permittivities, and pydefect 0.10.1 for the correction", "known_error": "Only two deep acceptors' levels were checked, which were 0.06 and 0.13 eV deeper than measured; it binds localised holes less deeply than our study in r²SCAN, by up to 2 eV in the widest gaps."}, "notes": ["Charges from +1 to −1 were calculated, in a supercell of 72 atoms whose images lie 9.6 Å apart. There, at one mean-value k-point, away from Γ, VASP relaxed ten defect structures with PBEsol, and then, with r²SCAN, the best at each charge that the defect held. A relaxation stops, often at its first step in the second functional, once it is predicted to gain under 4 meV more in the first or 8 meV in the second, and that gain is counted. One that runs out of steps may have up to 50 meV left. The size correction (after Kumagai and Oba) uses a static permittivity of 8.1 to 16.6 by axis.", "Each charge's spin was chosen at a k-point that splits degenerate levels, and in PBEsol unless another came close there, so a higher one may be the true one. Only the nearest neighbours are listed, so longer bonds may be left out.", "The remaining notes are on the crystal's structure and ground state.", "The gap of an oxide of Zn, Cd, In or tetravalent Sn in r²SCAN is often half the real one."], "caution": "Some of these results are doubtful; see the notes after them.", "values": {"host_band_gap_eV": 2.97, "stable_charges": null, "transition_levels": [{"charges": "+1/0", "above_valence_band_eV": null, "below_conduction_band_eV": null}, {"charges": "0/-1", "above_valence_band_eV": 0.99, "below_conduction_band_eV": 1.98}]}, "structure": {"cell": {"a": 5.585, "b": 9.633, "c": 5.664, "beta": 110.02}, "sites": [["Na", "2a", 0, 0, 0], ["Na", "4g", 0, 0.3356, 0], ["Cd", "4h", 0, 0.1672, 0.5], ["As", "2d", 0, 0.5, 0.5], ["O", "4i", 0.2926, 0, 0.6979], ["O", "8j", 0.2076, 0.3612, 0.7089]], "relaxed_in": "r²SCAN", "starting_structure": "a calculated one from the Open Quantum Materials Database"}, "ground_state": {"method": "r²SCAN", "program": "our DFT code", "energy_above_hull_meV_per_atom": 96, "magnetic_order": "none"}, "notes_on_the_results": {"notes": ["VASP then ran HSE06 on four of the defect's structures and on the perfect cell, with the atoms held. Those are the states that were stable in r²SCAN or might become so, and the hybrid hasn't tested any other charge. The valence-band top is the perfect cell's highest level, moved by r²SCAN's step from its k-point to the true top, and the gap of 3.0 eV is HSE06's by our DFT code.", "The study in r²SCAN has these doubts. At a charge of +1, but for the move of the valence-band top to HSE06's, holes are bound hardly more deeply than in the perfect crystal, if at all, and may lie on the host. So that charge isn't counted. By this method a hole also traps itself in the perfect crystal, by 0.41 eV, so no more than the rest of its depth binds it to the defect. Whether a charge more positive than 0 is stable isn't known, since that turns on an energy that this method can't give. The hybrid ran only on its structures, so a level beside a charge of +1 isn't settled here either.", "As the Fermi level rises through the gap, the defect's charge seems to go from +1 to 0, then −1. (+1/0) isn't settled, and came out 0.11 eV above the valence-band top and 2.85 eV below the conduction-band bottom. (0/−1) lies 0.99 eV above the valence-band top and 1.98 eV below the conduction-band bottom.", "Counting from the valence-band top, the study from r²SCAN's energies, in the same gap, has (+1/0) unsettled at 0.58 eV; (0/−1) at 1.42 eV. That study's energy at a charge of 0 isn't plain r²SCAN's, whose self-interaction tends to spread a carrier. The trapped hole's energy is taken from its orbital, as calculated in the same structure without that carrier. Not all of that study's levels are settled.", "At a charge of −1, it has 6 O at 1.82 to 1.88 Å, where As had 6 O at 1.87 to 1.90 Å. At a charge of 0, with one unpaired electron and 85% of the atoms' spin on four O, it has 6 O at 1.79 to 1.88 Å, where As had 6 O at 1.87 to 1.90 Å. At a charge of +1, with two unpaired electrons and 78% of the atoms' spin on six O, it has 6 O at 1.80 to 1.83 Å, where As had 6 O at 1.87 to 1.90 Å.", "With self-interaction taken out, the study in r²SCAN traps a hole 1.42 eV from the valence-band top, at a charge of 0. Methods can differ by half an eV or more on such a carrier, even on one structure.", "HSE06 often makes so wide a gap too narrow, by a few tenths of an eV or, in the widest, by over 2 eV, so levels may lie further from one edge or both than is given, and one just inside the true gap may be missed."]}, "run_times": {"this_property": ["Our DFT code, r²SCAN single point (12 atoms, 4×4×4 k-mesh): 8 s on 4 vCPUs (Intel Xeon).", "Our DFT code, HSE06 single point with band energies (12 atoms, 4×4×4 k-mesh, bands at 2 k-points): 63 s on 16 vCPUs (Intel Xeon).", "Our DFT code, r²SCAN single point with band energies (12 atoms, 135 k-points, bands at 4 k-points): 12 s on 4 vCPUs (Intel Xeon).", "Our DFT code, r²SCAN DFPT Γ-point phonons, permittivity and Born charges with their ground state (12 atoms, 96 k-points, further k-points of its own for the field's response): 64 s on 16 vCPUs (Intel Xeon).", "pydefect, finite-size charge corrections, 18 runs: 2 to 5 s each on 4 vCPUs (AMD EPYC), summing to 59 s.", "Its runs, timed or not, include those on the perfect crystal, and the semilocal search for the defect's structures."]}}